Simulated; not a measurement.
{"formula": "MnPd9Ga2", "space_group": "P4/mmm", "property": "altermagnetism and spin splitting", "method": {"name": "r²SCAN", "program": "dft", "known_error": "Its classing of a given order agreed with a second analysis for all 137 antiferromagnets in our tests, so it is as sure as the calculated order and structure."}, "notes": ["These values belong to the calculated collinear order, which may well not be the real one, and another order would have others.", "The remaining notes are on the crystal's structure and ground state.", "r²SCAN can give a metal moments that are too large, or that the real one lacks, and can choose the wrong order."], "caution": "The crystal's structure or ground state is in some doubt; see the notes after the results.", "structure": {"cell": {"a": 3.924, "c": 11.457}, "sites": [["Mn", "1a", 0, 0, 0], ["Pd", "1c", 0.5, 0.5, 0], ["Pd", "2e", 0, 0.5, 0.5], ["Pd", "2h", 0.5, 0.5, 0.3335], ["Pd", "4i", 0, 0.5, 0.1686], ["Ga", "2g", 0, 0, 0.3354]], "relaxed_in": "r²SCAN", "starting_structure": "a calculated one from the Alexandria database"}, "values": {"is_altermagnet": false, "largest_spin_moment_within_a_sphere_μB": 4.1}, "ground_state": {"method": "r²SCAN", "program": "dft", "energy_above_hull_meV_per_atom": 40, "magnetic_order": "antiferromagnetic", "kind_of_order_is_decided_in_this_method": false}, "notes_on_the_results": {"notes": ["In the calculated order, spins are parallel out to 11.10 Å, and opposed in all of the Mn–Mn pairs at 11.46 Å and in none at 11.77 Å. The real crystal's pattern can be another.", "It isn't an altermagnet, since a translation takes one spin's atoms to the other's, which makes the two spins' bands the same at every k-point. None of the orders that were searched is one.", "The remaining notes are on the crystal's structure and ground state.", "The magnetic order is undecided, since the lowest states are too close to rank with confidence."]}}